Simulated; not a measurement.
{"formula": "Na2BiCl6", "space_group": "C2/m", "property": "Bader charges", "method": {"name": "r²SCAN+rVV10, with Bader's analysis of the density", "program": "our DFT code", "known_error": "In our tests on over 100 crystals, our DFT code's and VASP's mean charges of an element differed by 0.01 e in the median, and by about 0.3 e at most, in perchlorates, where our DFT code's match a calculation with all the electrons."}, "notes": ["A Bader charge is not an oxidation state: in a salt it's usually smaller, and in an alloy it also counts how the atoms share the space.", "Our own script averages the atoms' charges, and gives any maximum of the density on a bond between two like atoms of a non-metal or metalloid to those atoms.", "The values leave out spin–orbit coupling.", "The remaining notes are on the crystal's structure and ground state.", "r²SCAN+rVV10 can choose the wrong magnetic order, or give one to a crystal that really has none."], "caution": "The crystal's structure or ground state is in some doubt; see the notes after the results.", "structure": {"cell": {"a": 6.92, "b": 11.994, "c": 6.23, "beta": 111.36}, "sites": [["Na", "4g", 0, 0.3325, 0], ["Bi", "2a", 0, 0, 0], ["Cl", "4i", 0.2346, 0, 0.7533], ["Cl", "8j", 0.2388, 0.1571, 0.2538]], "relaxed_in": "r²SCAN+rVV10", "starting_structure": "a calculated one from the Alexandria database"}, "values": {"mean_charges_e": {"Na": 0.88, "Bi": 1.85, "Cl": -0.6}, "mean_basin_volumes_Å3": {"Na": 9.2, "Bi": 18.1, "Cl": 33.6}}, "ground_state": {"method": "r²SCAN+rVV10", "program": "our DFT code", "energy_above_hull_meV_per_atom": 61, "magnetic_order": "ferromagnetic", "kind_of_order_is_decided_in_this_method": false}, "notes_on_the_results": {"notes": ["The remaining notes are on the crystal's structure and ground state.", "The crystal's relaxation began in space group P-1 with 9 atoms in the primitive cell, and ended within 0.03 Å of the higher symmetry of space group C2/m.", "The magnetic order is undecided, since a rougher run with opposed spins, which are slight within the atomic spheres, ended near or below parallel spins and wasn't followed up.", "In r²SCAN+rVV10, a gap as narrow as this crystal's is often half the real one, or less.", "By the formula's charges, its Bi has a partly filled s shell, so in the real crystal those ions may split into two valences, and have no moments. In our tests the lowest forms of BaBiO₃, SrBiO₃ and BiO₂ had two Bi sites and no moments."]}, "run_times": {"this_property": ["Our DFT code, r²SCAN+rVV10 single point with Bader charges (9 atoms, 392 k-points, spin-polarised): 85 s on 16 vCPUs (Intel Xeon)."]}}